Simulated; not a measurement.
{"formula": "YSc2MgPt4", "space_group": "R-3m", "property": "orbital make-up of the electronic states", "method": {"name": "r²SCAN, with Löwdin's projections of the states", "program": "our DFT code", "known_error": "In our tests on 61 crystals, our DFT code and VASP agreed within 0.05 eV on a centre and 1 point on a share nine times in ten, but another choice of orbitals often changes a share by 10 to 60% of itself, and typically moves a centre by 0.1 eV, or by 0.3 for an early metal's d and 0.7 for a metal's p."}, "notes": ["Our DFT code projects the states on free atoms' orbitals, made orthogonal by Löwdin's method, and our own script averages over energy, so counts and shares are approximate.", "A shell's centre is the mean energy of the middle 80% of its filled states, over all its element's atoms, and its marks are the means around their 10% and 90% points. Its count includes its share of the bonds, so a formally empty shell has one too.", "Energies are from the Fermi level, and states are counted down to −12 eV, or −17 for Y 4d and Sc 3d. A shell may have gaps between its marks, so its centre is a mean and needn't be a level. Weight in a distant band can pull a mark far out, and the centre too.", "Densities of states are of both spins, and are converged to about 5%, except beside narrow peaks and in dips. Those at the Fermi level are averaged over about 0.1 eV, so beside a steep edge they take in its tail.", "The rest of the states lies in shells that aren't named, such as most elements' outer s, or in no orbital, as between the atoms. Most metals' empty p shells aren't projected on, so their neighbours' counts and shares take in part of that weight.", "The d shells of Y and Sc are wide enough to take in part of the neighbours' states, so their weight in the filled states and at the Fermi level can be too high.", "These states are calculated without spin–orbit coupling, which would split Pt 5d."], "values": {"filled_shells": {"Y 4d": {"electrons_per_atom": 2.1, "centre_eV": -2.98, "lower_mark_eV": -5.1, "upper_mark_eV": -0.4}, "Sc 3d": {"electrons_per_atom": 1.8, "centre_eV": -2.91, "lower_mark_eV": -5.1, "upper_mark_eV": -0.3}, "Pt 5d": {"electrons_per_atom": 9.1, "centre_eV": -3.53, "lower_mark_eV": -4.8, "upper_mark_eV": -2.1}}, "states_at_the_fermi_level_per_eV_per_atom": 0.56, "mean_states_per_eV_per_atom_in_ranges_from_the_fermi_level": {"−1.5 to 0 eV": 0.41, "−0.3 to 0 eV": 0.53, "0 to 0.3 eV": 0.57, "0 to 1.5 eV": 0.55}, "shares_at_the_fermi_level_percent": {"Sc 3d": 33, "Pt 5d": 18, "Y 4d": 15, "the rest": 34}, "states_at_the_fermi_level_per_eV_per_atom_of_its_element": {"Y 4d": 0.68, "Sc 3d": 0.74, "Pt 5d": 0.2}}, "structure": {"cell": {"a": 4.596, "c": 23.973}, "sites": [["Y", "3a", 0, 0, 0], ["Sc", "6c", 0, 0, 0.2426], ["Mg", "3b", 0, 0, 0.5], ["Pt", "6c", 0, 0, 0.1256], ["Pt", "6c", 0, 0, 0.3885]], "relaxed_in": "r²SCAN", "starting_structure": "a calculated one from the Alexandria database"}, "ground_state": {"method": "r²SCAN", "program": "our DFT code", "energy_above_hull_meV_per_atom": 57, "magnetic_order": "none"}, "notes_on_the_results": {"notes": ["Within 1.5 eV of the Fermi level the density of states, per eV and atom and averaged over about 0.1 eV, is highest (0.81) at the upper end of that range. Within 1.5 eV of the Fermi level it is lowest (0.29) at −0.65 eV."]}, "run_times": {"this_property": ["Our DFT code, r²SCAN single point with density of states (8 atoms, 9×9×9 k-mesh, 17×17×17 k-mesh for the density of states): 29 s on 16 vCPUs (AMD EPYC)."]}}